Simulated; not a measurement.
{"formula": "Cu3Sn", "space_group": "Pmmn", "property": "dilute substitutional solute", "of": {"solute": "Ge"}, "method": {"name": "r²SCAN supercell, relaxed in a fixed cell and corrected for its strain", "program": "dft", "known_error": "In pure non-magnetic metals, plain r²SCAN missed 22 measured heats of solution by 0.13 eV on average and up to 0.5, 32 changes of volume by 0.6 Å³ and up to 3.8, with transition metals' the worst, and 18 bindings with a vacancy by 0.07 eV and up to 0.2, and all three heats at saturation were 0.3 to 0.7 eV too high; no compound was checked."}, "notes": ["One atom of Ge took the place of one of Sn or Cu in a supercell of 64 atoms that repeats every 10.2 Å, and the atoms were relaxed in the fixed cell. Each of three unlike sites was calculated.", "An element's sites are numbered in the order in which the structure lists them.", "The values leave out spin–orbit coupling.", "The remaining notes are on the crystal's structure and ground state.", "r²SCAN puts grey tin, the reference for Sn, about 0.1 eV per atom too far below white tin, the metal (against the real difference in Mehl et al., arXiv:2010.07168). So a metal's formation energy can be about 0.1 eV too high for each Sn atom, as our fit to measured intermetallics also finds, with a wide scatter. That changes its energy above the hull only where elemental Sn is a competing phase."], "caution": "The crystal's structure or ground state is in some doubt; see the notes after the results.", "structure": {"origin_choice": 2, "cell": {"a": 4.288, "b": 5.46, "c": 4.792}, "sites": [["Cu", "2a", 0.25, 0.25, 0.201], ["Cu", "4e", 0.25, 0.503, 0.6553], ["Sn", "2b", 0.25, 0.75, 0.1578]], "relaxed_in": "r²SCAN", "starting_structure": "a calculated one from the Materials Project"}, "values": {"replaces": "Sn", "heat_of_solution_from_its_element_eV": 0.11, "chemical_potential_of_the_replaced_atom_for_that_heat_from_its_element_eV": 0.0, "heat_of_solution_at_saturation_eV": 0.11, "change_of_volume_Å3_per_solute_atom": -6.1}, "ground_state": {"method": "r²SCAN", "program": "dft", "energy_above_hull_meV_per_atom": 32, "magnetic_order": "none"}, "notes_on_the_results": {"notes": ["Its heat of solution on Sn is 0.11 eV, counted from Ge (space group Fd-3m). By these energies the host lies above a mixture of other phases, and so can't grow in equilibrium. The conditions that those would set stand in for its growth, with a chemical potential, counted from the element at 0 K, of 0.00 eV for Sn. The heat would be 1.16 eV on Cu2 and 1.18 eV on Cu1. None of the compounds of Ge that were calculated would form first in that growth, so the heat at saturation is the same. The higher the heat at saturation, the less dissolves. The host lies 32 meV per atom above its competing phases of other formulas, and is taken as level with them for the chemical potentials, which is a convention: setting them by the host and some of those phases could move a heat by many times that much.", "With the Ge on Sn, relaxing moves the nearest atoms: 12 Cu by 0.08 Å inwards on average. The Ge stays on the site, and as nearest neighbours has 12 Cu at 2.62 to 2.70 Å. By the cell's stress and the host's bulk modulus, each atom of Ge would shrink the crystal by 6.1 Å³, or 44% of a mean atom's volume. For the fixed cell's strain, 0.01 eV has been taken off its energy there. This state has no moments, and no run started with one on the solute.", "On Cu2 the Ge would change the volume by +7.7 Å³, and has 8 Cu at 2.54 to 3.00 Å and 4 Sn at 2.85 to 2.99 Å. On Cu1 it would change the volume by +8.0 Å³, and has 8 Cu at 2.48 to 3.20 Å and 4 Sn at 2.89 to 2.97 Å.", "No site between the atoms was calculated. Each cell was relaxed again after the Ge had been pushed 0.3 Å off its place, so that no symmetry could hold it. That gained no more than 0.02 eV. A lower form may still have been missed. Zero-point motion and the entropy of vibrations are left out.", "The remaining notes are on the crystal's structure and ground state.", "Another structure of this formula, one from the Materials Project in space group P6_3/mmc, lies 5 meV per atom below the crystal."]}, "run_times": {"this_property": ["Choice of a supercell: 2 s on 16 vCPUs (Intel Xeon).", "r²SCAN single point (8 atoms, 1,512 k-points): 27 s on 4 vCPUs (Intel Xeon 6975P-C).", "r²SCAN single point, 8 runs: from 12 s (8 atoms, 1,512 k-points) to 6.0 min (64 atoms, 189 k-points) on 16 vCPUs (AMD EPYC), summing to 19 min.", "r²SCAN relaxation in a fixed cell, 9 runs (64 atoms, 3×3×3 k-mesh): from 54 s (4 steps) to 2.4 min (5 steps) on 16 vCPUs (AMD EPYC), summing to 13 min.", "Together these used 8.7 vCPU-hours.", "Its runs, timed or not, include those on the perfect crystal, but not any shared ones behind its elements' energies and its competing phases."]}}